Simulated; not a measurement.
{"material": "amorphous Al₈₀P₂₀ oxide", "family": "silicate glasses and oxynitrides", "design": {"base": "Al", "second": "P", "second_percent": 20, "third": null, "third_percent": 0, "fourth": null, "fourth_percent": 0, "nitrogen": 0}, "nominal_atomic_percent": {"Al": 29.63, "O": 62.96, "P": 7.41}, "method": "One cell of this glass, which learned potentials quenched from the melt and DFT then relaxed. One cell's values scatter about the glass's. Springs kept the hot anions from pairing. So fast a quench leaves more disorder than a real glass has, and the composition may really crystallise or unmix. VASP then calculated the cells in r²SCAN+rVV10 at one k-point, without spin. A cell counts as relaxed if no force is over 0.15 eV/Å. A learned potential proposes how the ions follow a strain or a field, and directions in which it slides are pinned. That can leave one cell's modulus a fifth too high. The moduli are Voigt's averages, an upper bound. Neighbours are counted within 1.32 times the cation's usual distance to its three nearest anions, and their means are over the cations. The mean bond length averages each kind of bond's median. The formation energy is from the elements' crystals and molecules, whose runs had their own cutoff and k-meshes, with no correction. The electrons' responses are plain r²SCAN's. The spectrum is of independent electrons on a finer mesh, with the empty bands raised by HSE06's shift. Tauc's line is fitted where α is 30,000 to 200,000 per cm, and no gap is given where it ends well below the cells' lowest transitions. The index is at 633 nm, from ε∞ in a finite field, with that spectrum's dispersion.", "check_against_measurements": {"summary": "Against measurements on dense films and bulk glasses of oxides and oxynitrides, this method's mean error, and its root-mean-square error in a change, were: density 1% low and 5% (45 cases); Young's modulus 18% low and 21% (29 cases); index 1% high and 3% (34 cases); dielectric constant κ 3% low and 37% (76 cases); Tauc gap 13% low and 23% (31 cases, and 1 with no value). Over amorphous materials of all sorts, they were 1% high and 2% for 50 bond lengths, and 1% high and 13% for 53 coordination numbers. No formation energy or thermal conductivity was compared.", "properties": {"density": {"bar": "met", "least_change_taken_as_resolved": "12%"}, "Young's modulus": {"bar": "missed, with an error in a change of 21% (23% among films), against a bar of 11% and 64% for predicting no change", "least_change_taken_as_resolved": "26%"}, "refractive index": {"bar": "missed, with an error in a change of 4.1% among films, against a bar of 3.5% and 19% for predicting no change", "least_change_taken_as_resolved": "7%"}, "dielectric constant κ": {"bar": "missed, with an error in a change of 37% (45% among films), against a bar of 15% and 90% for predicting no change", "least_change_taken_as_resolved": "45%"}, "Tauc gap": {"bar": "missed, with an error in a change of 23%, against a bar of 9% and 39% for predicting no change", "least_change_taken_as_resolved": "26%"}, "mean bond length": {"bar": "missed, with an error in a change of 2.7% among films, against a bar of 2% and 22% for predicting no change", "least_change_taken_as_resolved": "4%"}, "mean coordination number": {"bar": "missed, with an error in a change of 13% (15% among films), against a bar of 10% and 69% for predicting no change", "least_change_taken_as_resolved": "17%"}}}, "atoms_in_the_cell": {"Al": 29, "O": 61, "P": 7}, "density_g_per_cm3": 2.852, "youngs_modulus_gpa": 117.607, "mean_coordination": 4.389, "mean_bond_length_angstrom": 1.75, "formation_energy_ev_per_atom": -3.049, "static_dielectric_constant": 5.801, "refractive_index": 1.593, "tauc_gap_ev": 6.364, "bulk_modulus_gpa": 91.577, "shear_modulus_gpa": 45.727, "electronic_dielectric_constant": 2.507, "hse06_gap_between_levels_at_gamma_ev": 5.867, "failures": [], "structure_from_the_learned_potential": {"cubic_cell_side_angstrom": 10.463, "positions_angstrom": {"Al": [[0.024, 10.19, 9.601], [1.348, 8.906, 1.776], [6.022, 3.322, 5.036], [0.703, 3.818, 6.269], [5.377, 8.662, 1.576], [4.685, 2.65, 0.257], [1.665, 5.444, 9.077], [4.683, 0.677, 5.563], [5.931, 9.077, 6.924], [3.841, 0.237, 1.077], [7.678, 8.715, 9.869], [3.027, 6.997, 2.763], [8.289, 4.898, 4.495], [6.208, 1.103, 2.841], [0.478, 8.88, 4.216], [3.221, 4.879, 4.286], [3.776, 7.93, 5.648], [5.892, 0.522, 8.866], [2.557, 3.996, 1.437], [0.76, 2.967, 9.362], [2.656, 8.198, 10.144], [5.383, 5.951, 0.818], [1.434, 1.527, 1.367], [8.499, 4.705, 1.519], [4.525, 6.593, 8.423], [8.553, 9.389, 1.938], [0.213, 3.837, 3.656], [5.817, 3.988, 2.51], [7.771, 4.179, 7.37]], "O": [[1.73, 4.202, 4.884], [9.045, 5.464, 0.056], [8.298, 2.503, 7.208], [4.873, 0.922, 10.216], [2.148, 8.278, 6.345], [8.602, 2.942, 1.381], [7.051, 8.591, 1.074], [9.014, 9.641, 0.125], [4.077, 9.035, 0.433], [7.836, 6.622, 4.533], [5.583, 6.678, 9.765], [1.086, 1.365, 9.981], [8.422, 7.397, 9.051], [4.69, 9.386, 5.307], [6.541, 9.343, 8.703], [10.191, 1.015, 1.629], [5.854, 1.539, 4.524], [0.922, 0.008, 4.843], [3.607, 6.577, 4.576], [1.189, 4.09, 7.943], [4.261, 3.051, 8.993], [0.527, 9.234, 8.032], [6.347, 4.167, 8.408], [4.185, 5.078, 7.534], [5.398, 0.38, 7.172], [0.29, 6.505, 9.076], [2.632, 5.259, 2.663], [1.637, 4.217, 10.359], [1.156, 9.159, 0.015], [5.144, 10.275, 2.328], [7.166, 3.705, 3.636], [2.22, 7.407, 1.235], [9.404, 0.579, 8.394], [4.714, 4.027, 3.967], [8.945, 5.266, 7.987], [1.215, 3.114, 2.304], [5.027, 2.968, 6.566], [10.2, 8.999, 2.565], [9.775, 4.308, 5.348], [2.92, 6.633, 9.19], [0.871, 2.067, 6.189], [4.433, 4.408, 0.983], [7.947, 0.741, 2.427], [9.644, 8.215, 5.151], [9.579, 2.325, 3.645], [3.08, 1.363, 5.059], [3.161, 2.218, 1.089], [1.964, 8.275, 3.506], [9.454, 5.001, 2.966], [3.01, 9.093, 8.576], [7.778, 8.914, 3.563], [6.785, 5.183, 1.568], [7.083, 4.518, 5.854], [9.456, 2.895, 9.315], [7.358, 8.622, 6.012], [2.257, 0.039, 1.891], [4.857, 7.641, 7.074], [7.266, 1.578, 9.271], [5.774, 2.407, 1.728], [4.784, 7.08, 2.105], [2.265, 0.236, 6.993]], "P": [[9.107, 1.836, 2.293], [8.608, 1.844, 8.563], [1.932, 9.236, 7.532], [1.745, 0.95, 5.679], [8.139, 8.086, 4.807], [4.957, 3.795, 7.861], [9.271, 6.161, 9.181]]}}, "structure_relaxed_by_dft": {"cubic_cell_side_angstrom": 10.478, "positions_angstrom": {"Al": [[0.026, 10.206, 9.613], [1.349, 8.921, 1.774], [6.026, 3.33, 5.043], [0.702, 3.826, 6.271], [5.381, 8.68, 1.576], [4.696, 2.648, 0.256], [1.667, 5.449, 9.092], [4.693, 0.672, 5.568], [5.941, 9.086, 6.927], [3.842, 0.246, 1.077], [7.691, 8.738, 9.884], [3.025, 7.008, 2.765], [8.298, 4.904, 4.498], [6.217, 1.107, 2.845], [0.477, 8.902, 4.213], [3.219, 4.885, 4.286], [3.782, 7.936, 5.657], [5.901, 0.518, 8.873], [2.563, 3.993, 1.439], [0.762, 2.971, 9.373], [2.661, 8.216, 10.157], [5.382, 5.956, 0.827], [1.431, 1.526, 1.369], [8.501, 4.707, 1.522], [4.525, 6.605, 8.436], [8.566, 9.41, 1.939], [0.209, 3.838, 3.659], [5.82, 3.989, 2.513], [7.788, 4.19, 7.371]], "O": [[1.722, 4.213, 4.878], [9.066, 5.46, 0.067], [8.327, 2.516, 7.226], [4.888, 0.92, 10.23], [2.159, 8.287, 6.367], [8.607, 2.943, 1.386], [7.058, 8.621, 1.073], [9.027, 9.666, 0.122], [4.078, 9.054, 0.438], [7.862, 6.63, 4.544], [5.574, 6.678, 9.785], [1.084, 1.368, 9.999], [8.44, 7.403, 9.106], [4.689, 9.396, 5.317], [6.553, 9.351, 8.708], [10.204, 1.024, 1.633], [5.857, 1.542, 4.53], [0.935, 0.008, 4.847], [3.598, 6.583, 4.582], [1.18, 4.097, 7.953], [4.286, 3.049, 9.005], [0.532, 9.247, 8.048], [6.366, 4.166, 8.411], [4.196, 5.08, 7.562], [5.407, 0.377, 7.178], [0.286, 6.5, 9.102], [2.642, 5.265, 2.658], [1.649, 4.219, 10.369], [1.161, 9.178, 0.014], [5.152, 10.294, 2.328], [7.17, 3.708, 3.64], [2.224, 7.42, 1.233], [9.43, 0.589, 8.406], [4.719, 4.037, 3.97], [8.938, 5.281, 8.018], [1.22, 3.113, 2.308], [5.034, 2.98, 6.574], [10.215, 9.021, 2.563], [9.78, 4.306, 5.356], [2.913, 6.652, 9.191], [0.889, 2.076, 6.184], [4.437, 4.406, 0.989], [7.959, 0.747, 2.436], [9.657, 8.239, 5.15], [9.587, 2.329, 3.648], [3.09, 1.358, 5.073], [3.166, 2.214, 1.082], [1.96, 8.286, 3.506], [9.46, 4.995, 2.968], [3.012, 9.112, 8.592], [7.792, 8.913, 3.558], [6.787, 5.185, 1.568], [7.091, 4.524, 5.857], [9.471, 2.892, 9.342], [7.362, 8.629, 6.004], [2.258, 0.041, 1.895], [4.864, 7.647, 7.084], [7.282, 1.57, 9.267], [5.778, 2.408, 1.733], [4.788, 7.097, 2.107], [2.256, 0.231, 7.0]], "P": [[9.119, 1.841, 2.295], [8.629, 1.848, 8.576], [1.935, 9.247, 7.549], [1.751, 0.949, 5.686], [8.153, 8.097, 4.808], [4.974, 3.798, 7.874], [9.281, 6.164, 9.211]]}}, "run_times": ["melt and quench on the learned potential PET-MAD-S 1.6 (with VASP's single points, to correct its pressure), 6 runs (97 to 103 atoms): 2,834 to 7,873 s each on 4 vCPUs (AMD EPYC, Intel Xeon).", "r²SCAN+rVV10 relaxation in VASP, 6 runs (97 to 103 atoms): 193 to 383 s each on 16 vCPUs (AMD EPYC, Intel Xeon).", "r²SCAN response to a field in VASP, 4 runs (97 to 103 atoms): 511 to 1,259 s each on 16 vCPUs (AMD EPYC, Intel Xeon).", "r²SCAN+rVV10 force constants in VASP, 4 runs (97 to 103 atoms): 395 to 609 s each on 16 vCPUs (AMD EPYC, Intel Xeon).", "r²SCAN+rVV10 elastic constants in VASP, 6 runs (97 to 103 atoms): 557 to 1,097 s each on 16 vCPUs (AMD EPYC, Intel Xeon).", "HSE06 levels in VASP, 4 runs (97 to 103 atoms): 78 to 108 s each on 16 vCPUs (AMD EPYC).", "r²SCAN optical spectrum in VASP, 4 runs (97 to 103 atoms): 278 to 554 s each on 16 vCPUs (AMD EPYC, Intel Xeon)."]}